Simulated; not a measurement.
{"formula": "ZnPtSbO6", "space_group": "P-31c", "property": "orbital make-up of the electronic states", "method": {"name": "r²SCAN, with Löwdin's projections of the states", "program": "our DFT code", "known_error": "In our tests on 61 crystals, our DFT code and VASP agreed within 0.05 eV on a centre and 1 point on a share nine times in ten, but another choice of orbitals often changes a share by 10 to 60% of itself, and typically moves a centre by 0.1 eV, or by 0.3 for an early metal's d and 0.7 for a metal's p."}, "notes": ["Our DFT code projects the states on free atoms' orbitals, made orthogonal by Löwdin's method, and our own script averages over energy, so counts and shares are approximate.", "A shell's centre is the mean energy of the middle 80% of its filled states, over all its element's atoms, and its marks are the means around their 10% and 90% points. Its count includes its share of the bonds, so a formally empty shell has one too.", "What a shell has below the lowest energy that is counted, as in the 2s bands of N, O and F, is left out, so its count can be short.", "In our tests against measurement (in arXiv:1505.05245 and arXiv:2007.11150), r²SCAN put the d states of Zn and Cd 1.6 to 3.2 eV too high.", "Energies are from the Fermi level, and states are counted down to −12 eV, or −17 for Zn 3d and Sb 5s. A shell may have gaps between its marks, so its centre is a mean and needn't be a level. Weight in a distant band can pull a mark far out, and the centre too.", "Densities of states are of both spins, and are converged to about 5%, except beside narrow peaks and in dips. Those at the Fermi level are averaged over about 0.1 eV, so beside a steep edge they take in its tail.", "The rest of the states lies in shells that aren't named, such as most elements' outer s, or in no orbital, as between the atoms. Most metals' empty p shells aren't projected on, so their neighbours' counts and shares take in part of that weight.", "These states are calculated without spin–orbit coupling, which would split Pt 5d and Sb 5p.", "The remaining notes are on the crystal's structure and ground state.", "Without a U, r²SCAN can turn an insulating oxide or halide with moments into a metal.", "r²SCAN can give a metal moments that are too large, or that the real one lacks, and can choose the wrong order."], "caution": "The crystal's structure or ground state is in some doubt; see the notes after the results.", "structure": {"cell": {"a": 5.179, "c": 8.751}, "sites": [["Zn", "2b", 0, 0, 0], ["Pt", "2c", "1/3", "2/3", 0.25], ["Sb", "2d", "2/3", "1/3", 0.25], ["O", "12i", 0.0022, 0.3493, 0.1299]], "relaxed_in": "r²SCAN", "starting_structure": "a calculated one from the Alexandria database"}, "values": {"filled_shells": {"Zn 3d": {"electrons_per_atom": 9.9, "centre_eV": -4.59, "lower_mark_eV": -5.7, "upper_mark_eV": -2.9}, "Pt 5d": {"electrons_per_atom": 7.4, "centre_eV": -4.22, "lower_mark_eV": -6.9, "upper_mark_eV": -0.5}, "Sb 5s": {"electrons_per_atom": 0.7, "centre_eV": -8.17, "lower_mark_eV": -8.9, "upper_mark_eV": -3.6}, "Sb 5p": {"electrons_per_atom": 1.0, "centre_eV": -5.23, "lower_mark_eV": -7.0, "upper_mark_eV": -2.0}, "O 2p": {"electrons_per_atom": 5.0, "centre_eV": -3.34, "lower_mark_eV": -6.7, "upper_mark_eV": -0.8}}, "states_at_the_fermi_level_per_eV_per_atom": 0.34, "mean_states_per_eV_per_atom_in_ranges_from_the_fermi_level": {"−1.5 to 0 eV": 0.66, "−0.3 to 0 eV": 0.63, "0 to 0.3 eV": 0.24, "0 to 1.5 eV": 0.074}, "shares_at_the_fermi_level_percent": {"O 2p": 68, "Pt 5d": 28, "Zn 3d": 1, "Sb 5p": 1, "the rest": 2}, "states_at_the_fermi_level_per_eV_per_atom_of_its_element": {"Zn 3d": 0.037, "Pt 5d": 0.85, "Sb 5s": 0.01, "Sb 5p": 0.024, "O 2p": 0.35}}, "ground_state": {"method": "r²SCAN", "program": "our DFT code", "energy_above_hull_meV_per_atom": 104, "magnetic_order": "ferromagnetic"}, "notes_on_the_results": {"notes": ["Within 1.5 eV of the Fermi level the density of states, per eV and atom and averaged over about 0.1 eV, is highest (0.90) at −1.30 eV. Within 1.5 eV of the Fermi level it is lowest (0.000) at the upper end of that range.", "The remaining notes are on the crystal's structure and ground state.", "The Pt ions lie on a symmetry axis and, by a rough count from the net moment, may have their d level partly filled. Uniform strains that split it led to no clearly lower state, but no run started from a Jahn–Teller distortion that alternates from ion to ion. So r²SCAN could have missed a gap that needs such a distortion, or an order of the orbitals or charges.", "Spin–orbit coupling takes the ground state's density of states at the Fermi level from 0.34 to 0.55 per eV per atom. So large a change may come from a sharp peak, and is then unreliable.", "Spin–orbit coupling takes the ground state's largest spin moment from 0.24 to 0.13 μB."]}, "run_times": {"this_property": ["Our DFT code, r²SCAN single point with density of states (18 atoms, 256 k-points, 1,800-point k-mesh for the density of states, spin-polarised): 56 s on 16 vCPUs (AMD EPYC)."]}}